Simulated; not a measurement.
{"formula": "BaSnTeO6", "space_group": "P-31c", "property": "phonon spectrum", "method": {"name": "harmonic phonons by finite displacements in r²SCAN", "program": "The DFT code for the forces and phonopy 4.13 for the interpolation, with our own scripts for the force constants and sums", "known_error": "In our tests of r²SCAN on insulators without moments, the highest optical frequency at Γ, without any longitudinal shift, was typically 1.3% from the measured one (91 crystals) and the entropy at 298 K 1.2% (62), with nine in ten within about 6 and 4%, but one soft polar mode was 30% too low."}, "notes": ["The force constants are from frozen waves at 4 distinct wavevectors, on a superlattice that is at least 10 Å across.", "The LO–TO splitting is from Born charges and ε∞ found by perturbation theory with r²SCAN.", "The optical frequencies at Γ are without the shift of the longitudinal modes.", "The sums over the modes are given whether or not the crystal survives to each temperature, and leave out anharmonicity and thermal expansion.", "An instability between the calculated wavevectors could be missed, as could a weak one to a uniform strain.", "The Debye temperature is that of a Debye spectrum with the same mean frequency, and can lie far from the usual one, which rests on the sound waves.", "The dispersion's lines are in the reciprocal axes of the conventional cell, and run from Γ up to the wave that doubles the primitive cell. A point with * is interpolated, which is least sure for the lowest branches, and can make a real mode imaginary. At ζ = 0 the longitudinal modes have their shift for that direction.", "The values leave out spin–orbit coupling.", "The remaining notes are on the crystal's structure and ground state.", "The gap in r²SCAN is typically 20 to 30% too narrow, by our tests."], "structure": {"cell": {"a": 5.353, "c": 11.553}, "sites": [["Ba", "2b", 0, 0, 0], ["Sn", "2c", "1/3", "2/3", 0.25], ["Te", "2d", "2/3", "1/3", 0.25], ["O", "12i", 0.0185, 0.3924, 0.6536]], "relaxed_in": "r²SCAN", "starting_structure": "a calculated one from the Alexandria database"}, "values": {"has_imaginary_modes": false, "highest_frequency_cm-1": 692, "optical_frequencies_at_gamma_cm-1": [56, 56, 76, 76, 88, 92, 92, 112, 144, 146, 147, 188, 188, 197, 197, 255, 261, 270, 280, 280, 281, 283, 283, 322, 322, 325, 325, 453, 453, 459, 459, 521, 521, 526, 526, 549, 556, 556, 564, 564, 581, 622, 626, 628, 651, 651, 656, 656, 681, 682, 691], "highest_longitudinal_frequency_at_gamma_cm-1": 692, "frequencies_at_zone_boundary_cm-1": {"A": [35, 35, 35, 35, 59, 59, 86, 86, 86, 86, 145, 145, 152, 152, 193, 193, 193, 193, 258, 258, 277, 277, 281, 281, 281, 281, 324, 324, 324, 324, 456, 456, 456, 456, 524, 524, 524, 524, 560, 560, 560, 560, 582, 582, 627, 627, 654, 654, 654, 654, 682, 682, 691, 691], "M": [40, 56, 59, 66, 80, 84, 99, 101, 107, 110, 118, 124, 185, 186, 200, 201, 208, 211, 227, 231, 245, 246, 248, 250, 268, 271, 337, 340, 357, 362, 463, 472, 487, 490, 520, 520, 535, 540, 559, 584, 584, 595, 601, 602, 607, 609, 633, 634, 652, 664, 667, 677, 685, 687], "L": [54, 54, 66, 66, 71, 71, 100, 100, 115, 115, 118, 118, 186, 186, 200, 200, 209, 209, 229, 229, 245, 245, 249, 249, 270, 270, 339, 339, 360, 360, 467, 467, 489, 489, 520, 520, 538, 538, 569, 569, 589, 589, 600, 600, 611, 611, 634, 634, 657, 657, 674, 674, 685, 685]}, "dispersion_cm-1": {"(ζ, 0, 0)": {"ζ = 0": [0, 0, 0, 56, 56, 76, 76, 88, 92, 107, 112, 144, 146, 147, 188, 190, 197, 197, 255, 261, 270, 280, 281, 283, 283, 300, 322, 325, 325, 340, 453, 459, 459, 462, 521, 526, 526, 549, 555, 556, 564, 564, 581, 622, 626, 628, 628, 651, 656, 656, 681, 682, 691, 692], "ζ = 1/4*": [35, 48, 56, 68, 75, 80, 87, 94, 100, 109, 121, 139, 140, 141, 195, 196, 196, 203, 249, 253, 253, 263, 275, 277, 278, 280, 329, 332, 348, 349, 461, 467, 470, 474, 522, 524, 542, 550, 555, 567, 574, 574, 581, 615, 617, 631, 633, 636, 654, 658, 675, 681, 683, 690], "ζ = 1/2": [40, 56, 59, 66, 80, 84, 99, 101, 107, 110, 118, 124, 185, 186, 200, 201, 208, 211, 227, 231, 245, 246, 248, 250, 268, 271, 337, 340, 357, 362, 463, 472, 487, 490, 520, 520, 535, 540, 559, 584, 584, 595, 601, 602, 607, 609, 633, 634, 652, 664, 667, 677, 685, 687]}, "(ζ, ζ, 0)": {"ζ = 0": [0, 0, 0, 56, 56, 76, 76, 88, 92, 107, 112, 144, 146, 147, 188, 190, 197, 197, 255, 261, 270, 280, 281, 283, 283, 300, 322, 325, 325, 340, 453, 459, 459, 462, 521, 526, 526, 549, 555, 556, 564, 564, 581, 622, 626, 628, 628, 651, 656, 656, 681, 682, 691, 692], "ζ = 1/3*": [65, 65, 70, 70, 102, 104, 104, 106, 107, 107, 116, 118, 186, 186, 193, 194, 194, 194, 225, 225, 235, 235, 272, 272, 273, 277, 318, 318, 365, 372, 465, 470, 493, 493, 522, 528, 530, 530, 574, 588, 588, 590, 600, 600, 605, 605, 635, 635, 663, 664, 664, 666, 685, 685], "ζ = 1/2": [40, 56, 59, 66, 80, 84, 99, 101, 107, 110, 118, 124, 185, 186, 200, 201, 208, 211, 227, 231, 245, 246, 248, 250, 268, 271, 337, 340, 357, 362, 463, 472, 487, 490, 520, 520, 535, 540, 559, 584, 584, 595, 601, 602, 607, 609, 633, 634, 652, 664, 667, 677, 685, 687]}, "(0, 0, ζ)": {"ζ = 0": [0, 0, 0, 56, 56, 76, 76, 88, 92, 92, 144, 145, 146, 156, 188, 188, 197, 197, 258, 261, 270, 280, 280, 281, 283, 283, 322, 322, 325, 325, 453, 453, 459, 459, 521, 521, 526, 526, 556, 556, 564, 564, 581, 583, 626, 628, 651, 651, 656, 656, 681, 682, 691, 691], "ζ = 1/4*": [18, 18, 31, 49, 49, 80, 80, 80, 91, 91, 144, 145, 148, 155, 190, 190, 196, 196, 258, 260, 272, 280, 280, 280, 283, 283, 323, 323, 325, 325, 454, 454, 458, 458, 522, 522, 525, 525, 558, 558, 563, 563, 581, 583, 627, 627, 652, 652, 655, 655, 681, 682, 691, 691], "ζ = 1/2": [35, 35, 35, 35, 59, 59, 86, 86, 86, 86, 145, 145, 152, 152, 193, 193, 193, 193, 258, 258, 277, 277, 281, 281, 281, 281, 324, 324, 324, 324, 456, 456, 456, 456, 524, 524, 524, 524, 560, 560, 560, 560, 582, 582, 627, 627, 654, 654, 654, 654, 682, 682, 691, 691]}}, "density_of_states": {"bin_width_cm-1": 40, "percent_of_modes": [1, 9, 9, 5, 6, 5, 10, 2, 6, 1, 0, 5, 2, 8, 9, 8, 7, 5]}, "mean_frequency_cm-1": 364, "mean_frequency_by_element_cm-1": {"Ba": 92, "Sn": 210, "Te": 255, "O": 453}, "debye_temperature_of_the_mean_frequency_K": 698, "widest_gap_cm-1": 81, "branch_groups": [{"branches": 18, "range_cm-1": [0, 211], "kinetic_energy_percent": {"Ba": 33, "O": 31, "Sn": 20, "Te": 17}}, {"branches": 8, "range_cm-1": [221, 300], "kinetic_energy_percent": {"O": 64, "Sn": 20, "Te": 14}}, {"branches": 4, "range_cm-1": [318, 372], "kinetic_energy_percent": {"O": 73, "Te": 19}}, {"branches": 4, "range_cm-1": [453, 493], "kinetic_energy_percent": {"O": 92}}, {"branches": 20, "range_cm-1": [520, 692], "kinetic_energy_percent": {"O": 93}}], "zero_point_energy_meV_per_atom": 67.7, "vibrational_free_energy_meV_per_atom": {"50 K": 67, "100 K": 65, "200 K": 54, "298 K": 37, "600 K": -54, "1000 K": -229}, "vibrational_entropy_J_per_K_mol_atoms": {"50 K": 2.2, "100 K": 6.3, "200 K": 14.1, "298 K": 20.9, "600 K": 35.7, "1000 K": 47.8}, "isochoric_heat_capacity_J_per_K_mol_atoms": {"50 K": 3.9, "100 K": 8.3, "200 K": 14.8, "298 K": 18.7, "600 K": 23.0, "1000 K": 24.2}, "isochoric_specific_heat_at_298_K_J_per_g_K": 0.351, "mean_on_site_force_constant_N_per_m": {"Ba": 84, "Sn": 440, "Te": 736, "O": 226}, "rms_displacement_along_one_axis_at_298_K_Å": {"Ba": 0.096, "Sn": 0.075, "Te": 0.07, "O": 0.096}, "rms_displacement_along_one_axis_at_0_K_Å": {"Ba": 0.039, "Sn": 0.033, "Te": 0.03, "O": 0.057}, "rms_displacement_by_axis_at_298_K_Å": {"Ba": {"c": 0.079, "perpendicular to c": 0.103}, "Sn": {"c": 0.089, "perpendicular to c": 0.067}, "Te": {"c": 0.081, "perpendicular to c": 0.065}, "O": {"c": 0.1, "perpendicular to c": 0.093}}}, "ground_state": {"method": "r²SCAN", "program": "dft", "energy_above_hull_meV_per_atom": 0, "magnetic_order": "none"}, "notes_on_the_results": {"notes": ["The zone's boundary is listed only where a wave doubles the cell. The softest mode there has 28% of its kinetic energy on Te, 26% on Sn, 25% on Ba and 21% on O, and moves the atoms mostly perpendicular to c."]}, "run_times": {"this_property": ["r²SCAN single point (18 atoms, 72 k-points): 19 s on 4 vCPUs (AMD EPYC).", "r²SCAN single point, 47 runs: from 7 s (18 atoms, 72 k-points) to 34 s (36 atoms, 36 k-points) on 16 vCPUs (AMD EPYC), summing to 14 min.", "r²SCAN DFPT permittivity and Born charges with their ground state (18 atoms, 48 k-points, further k-points of its own for the field's response): 36 s on 16 vCPUs (AMD EPYC).", "phonopy, phonon spectrum and thermal properties from given force constants (18 atoms): 9 s on 4 vCPUs (Intel Xeon).", "phonopy, phonon density of states from given force constants (18 atoms): 3 s on 4 vCPUs (AMD EPYC).", "phonopy, phonon dispersion from given force constants (18 atoms): 1 s on 4 vCPUs (Intel Xeon).", "Together these used 4.0 vCPU-hours."]}}